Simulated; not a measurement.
{"formula": "RbPuO3(SeO3)", "space_group": "P1", "property": "effective masses", "method": {"name": "r²SCAN without spin–orbit coupling or phonons, as the bare bands' conductivity masses, averaged over each edge's carriers at 300 K", "program": "The DFT code and BoltzTraP2 26.3.1"}, "notes": ["A carrier's mass is the harmonic mean over directions.", "The distance to the next band is the least at one k-point, among the states within 0.1 eV of the edge.", "A density-of-states mass is that of one band with both spins which would hold as many carriers.", "The moments are held in their order, which a real crystal may have lost at 300 K. Another order, even of nearly the same energy, can halve or double a heavy mass.", "Values are capped at 50 mₑ. A heavier mass is only rough, and the interpolation's noise can make it far too light.", "In reality an actinide's 5f bands are much changed by spin–orbit coupling and by correlation, which are left out, so the figures for any edge that is made of them are only a rough guide.", "Coordinates of k are in the reciprocal axes of the conventional cell.", "The remaining notes are on the crystal's structure and ground state.", "A partly filled 5f shell has several states in r²SCAN, and a calculation can end in one that is up to 0.1 eV per atom above the lowest, with another gap and another ranking of the magnetic orders.", "r²SCAN puts the filled 5f levels of plutonium too high and the empty ones too low, so the real gap may be much wider than r²SCAN's, as it was by 1.5 to 2 eV in our tests of three dioxides.", "With spin–orbit coupling a gap in r²SCAN is usually too narrow, so it needn't be nearer the real one than the gap without.", "r²SCAN can choose the wrong magnetic order, or give one to a crystal that really has none."], "caution": "Some of these results are doubtful; see the notes after them.", "structure": {"cell": {"a": 5.853, "b": 5.645, "c": 6.179, "alpha": 88.98, "beta": 60.12, "gamma": 89.63}, "sites": [["Rb", "1a", 0, 0, 0], ["Pu", "1a", 0.6593, 0.5227, 0.669], ["Se", "1a", 0.2604, 0.5386, 0.418], ["O", "1a", 0.0251, 0.7133, 0.3919], ["O", "1a", 0.0347, 0.3607, 0.655], ["O", "1a", 0.365, 0.7179, 0.5699], ["O", "1a", 0.4057, 0.3303, 0.916], ["O", "1a", 0.6219, 0.7388, 0.8917], ["O", "1a", 0.7062, 0.3241, 0.429]], "relaxed_in": "r²SCAN", "starting_structure": "a calculated one from the Alexandria database"}, "values": {"electron_mass_mₑ": 48, "electron_masses_by_direction_mₑ": {"at 2° from a": 22, "at 2° from the normal to the ab plane": "over 50", "at 2° from b": "over 50"}, "electron_density_of_states_mass_mₑ": 18, "effective_density_of_conduction_states_at_300_K_per_cm3": 1.9e+21, "conduction_bottom_at": "zone-boundary point k = (0.5, 0.5, 0.5)", "distance_to_the_next_conduction_band_of_its_spin_eV": 0.03, "distance_to_the_conduction_bottom_of_the_other_spin_eV": 0.1, "hole_mass_mₑ": 5.7, "hole_masses_by_direction_mₑ": {"at 6° from c": 3.2, "at 6° from the normal to the bc plane": 4.9, "at 4° from the normal to the ac plane": "over 50"}, "hole_density_of_states_mass_mₑ": 5.0, "effective_density_of_valence_states_at_300_K_per_cm3": 2.8e+20, "valence_top_at": "zone-boundary point k = (0, 0, 0.5)", "distance_to_the_next_valence_band_of_its_spin_eV": 0.41, "distance_to_the_valence_top_of_the_other_spin_eV": 0.1}, "ground_state": {"method": "r²SCAN", "program": "dft", "energy_above_hull_meV_per_atom": 146, "magnetic_order": "ferromagnetic", "kind_of_order_is_decided_in_this_method": false}, "notes_on_the_results": {"notes": ["Electrons, whose edge lies at the zone-boundary point k = (0.5, 0.5, 0.5): 21.6 mₑ at 2° from a, 82 at 2° from the normal to the ab plane and 250 at 2° from b, with a harmonic mean of 48.0. Their density-of-states mass, that of one band with both spins which would hold as many carriers as all their valleys do, is 18.0 mₑ. At the edge's own wavevector, the next band of its spin lies 0.11 eV higher. Among the states within 0.1 eV of the edge, that vertical distance falls to about 0.03 eV. The other spin's edge lies about 0.10 eV higher.", "Holes, whose edge lies at the zone-boundary point k = (0, 0, 0.5): 3.17 mₑ at 6° from c, 4.93 at 6° from the normal to the bc plane and 91 at 4° from the normal to the ac plane, with a harmonic mean of 5.66. Their density-of-states mass, that of one band with both spins which would hold as many carriers as all their valleys do, is 5.00 mₑ. At the edge's own wavevector, the next band of its spin lies 0.54 eV lower. Among the states within 0.1 eV of the edge, that vertical distance falls to about 0.41 eV. The other spin's edge lies about 0.10 eV lower.", "HSE06 puts the valence top in the other spin, so the holes' masses may differ from these.", "The remaining notes are on the crystal's structure and ground state.", "The ground state's moments on plutonium are the spins alone, without the orbital moments that spin–orbit coupling brings. The real moments on plutonium, and their order, may be quite different, or they may vanish.", "The magnetic order is undecided, since the lowest states are too close to rank with confidence."], "on_the_method": {"known_error": "We have no test on magnets or on bands as narrow as its electrons' and holes', whose masses depend strongly on the functional, and whose real carriers often hop as small polarons."}}, "run_times": {"this_property": ["r²SCAN single point with band energies, 4 runs (9 atoms, 240 k-points, spin-polarised): from 97 s (bands at 302 k-points) to 2.4 min (bands at 320 k-points) on 16 vCPUs (Intel Xeon), summing to 7.5 min.", "BoltzTraP2, band interpolation and Boltzmann transport (9 atoms, 9 bands, 432 irreducible k-points): 9 s on 4 vCPUs (Intel Xeon).", "Together these used 2.0 vCPU-hours."]}}